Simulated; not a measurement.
{"series": "Core levels after adsorption of SiMe3(OH) on bare silicides and aluminides", "what_changes": "the compound", "about": "These values are gathered from the members' own records, and the series may have further members that aren't given here. A pair of members is compared in the methods that have both. The methods disagree on it if two put it in opposite orders, each by more than any stated margin, and it's otherwise too close to tell if one is within that margin. Signs are counted likewise. A percentage is null where the mean size is within the margin. Agreement between methods doesn't show that they're right.", "quantities": [{"quantity": "Si 2p3/2 binding energy from the Fermi level, in eV", "methods_and_checks": ["Plane-wave PAW DFT in VASP 6.6.1, as the difference of total energies with and without a core hole, corrected on a surface for the hole's periodic images. Each functional takes the same structure, which r²SCAN+rVV10 in our DFT code relaxed, mostly from a learned potential's proposal. Each element's binding energies are tied to one measured line, so the functionals' agreement on their size shows little, and it's their changes between members that test them. The runs have a frozen core, and on our test molecules r²SCAN's 2p shifts of Al, Si, P and S were on average 6 to 7% larger than all-electron PySCF's, by up to 0.6 eV, and some metals' were off by as large a share or more. A small shift whose initial- and final-state parts nearly cancel can be off by a larger one. A member with unlike atoms of an element gives the sort that its note names. Unless the quantity names an element, that atom can be of another element from one member to the next, as the one that binds comes first. Outside metals each face has its own zero, its vacuum level, so a change of binding energy between faces includes that of their potentials, and spectra wouldn't show it as it stands. Members can differ in their site and coverage, and their own records have the known errors."], "members": [{"member": "bare CoSi₂(111), ending in a Si–Co–Si trilayer", "note": "2p3/2 of Si in SiMe3(OH), bonded to O and 3 C; its own record has a doubt; its sort is unchecked against measurements. With a hole in every cell the work function is under 2 eV, so the species probably draws too many electrons.", "r²SCAN": 101.68, "RPBE": 101.66, "PBEsol": 101.61}, {"member": "bare NiSi(010), in the setting Pnma, whose b is the shortest axis", "note": "2p3/2 of Si in SiMe3(OH), bonded to O and 3 C; its own record has a doubt; its sort is unchecked against measurements. With a hole in every cell the work function is under 2 eV, so the species probably draws too many electrons.", "r²SCAN": 102.02, "RPBE": 101.98, "PBEsol": 101.9}, {"member": "bare NiAl(110)", "note": "2p3/2 of Si in SiMe3(OH), bonded to O and 3 C; its own record has a doubt; its sort is unchecked against measurements. With a hole in every cell the work function is under 2 eV, so the species probably draws too many electrons.", "r²SCAN": 101.85, "RPBE": 101.81, "PBEsol": 101.74}, {"member": "bare RuAl(110)", "note": "2p3/2 of Si in SiMe3(OH), bonded to O and 3 C; its own record has a doubt; its sort is unchecked against measurements. With a hole in every cell the work function is under 2 eV, so the species probably draws too many electrons.", "r²SCAN": 101.47, "RPBE": 101.42, "PBEsol": 101.35}], "agreement": {"margin": 0.1, "all methods": {"on_each_member's_sign": {"agree": 4, "disagree": 0}, "on_each_pair's_order": {"agree": 6, "disagree": 0}}, "RPBE against r²SCAN": {"on_each_member's_sign": {"agree": 4, "disagree": 0}, "on_each_pair's_order": {"agree": 6, "disagree": 0}, "mean_difference": -0.0375, "mean_absolute_difference_as_percent_of_the_mean_size": 0.0, "mean_absolute_difference_in_changes_between_members_as_percent_of_their_mean_size": 4.9}, "PBEsol against r²SCAN": {"on_each_member's_sign": {"agree": 4, "disagree": 0}, "on_each_pair's_order": {"agree": 6, "disagree": 0}, "mean_difference": -0.105, "mean_absolute_difference_as_percent_of_the_mean_size": 0.1, "mean_absolute_difference_in_changes_between_members_as_percent_of_their_mean_size": 8.8}}}, {"quantity": "shift from free SiMe3(OH)'s Si bonded to O and 3 C, in eV", "methods_and_checks": ["Plane-wave PAW DFT in VASP 6.6.1, as the difference of total energies with and without a core hole, corrected on a surface for the hole's periodic images. Each functional takes the same structure, which r²SCAN+rVV10 in our DFT code relaxed, mostly from a learned potential's proposal. Each element's binding energies are tied to one measured line, so the functionals' agreement on their size shows little, and it's their changes between members that test them. The runs have a frozen core, and on our test molecules r²SCAN's 2p shifts of Al, Si, P and S were on average 6 to 7% larger than all-electron PySCF's, by up to 0.6 eV, and some metals' were off by as large a share or more. A small shift whose initial- and final-state parts nearly cancel can be off by a larger one. A member with unlike atoms of an element gives the sort that its note names. Unless the quantity names an element, that atom can be of another element from one member to the next, as the one that binds comes first. Outside metals each face has its own zero, its vacuum level, so a change of binding energy between faces includes that of their potentials, and spectra wouldn't show it as it stands. Members can differ in their site and coverage, and their own records have the known errors."], "members": [{"member": "bare CoSi₂(111), ending in a Si–Co–Si trilayer", "note": "2p3/2 of Si in SiMe3(OH), bonded to O and 3 C; counted from free SiMe3(OH)'s Si bonded to O and 3 C; its own record has a doubt; its sort is unchecked against measurements. With a hole in every cell the work function is under 2 eV, so the species probably draws too many electrons.", "r²SCAN": 0.5, "RPBE": 0.33, "PBEsol": 0.35}, {"member": "bare NiSi(010), in the setting Pnma, whose b is the shortest axis", "note": "2p3/2 of Si in SiMe3(OH), bonded to O and 3 C; counted from free SiMe3(OH)'s Si bonded to O and 3 C; its own record has a doubt; its sort is unchecked against measurements. With a hole in every cell the work function is under 2 eV, so the species probably draws too many electrons.", "r²SCAN": 0.27, "RPBE": 0.14, "PBEsol": 0.17}, {"member": "bare NiAl(110)", "note": "2p3/2 of Si in SiMe3(OH), bonded to O and 3 C; counted from free SiMe3(OH)'s Si bonded to O and 3 C; its own record has a doubt; its sort is unchecked against measurements. With a hole in every cell the work function is under 2 eV, so the species probably draws too many electrons.", "r²SCAN": 0.21, "RPBE": 0.04, "PBEsol": 0.09}, {"member": "bare RuAl(110)", "note": "2p3/2 of Si in SiMe3(OH), bonded to O and 3 C; counted from free SiMe3(OH)'s Si bonded to O and 3 C; its own record has a doubt; its sort is unchecked against measurements. With a hole in every cell the work function is under 2 eV, so the species probably draws too many electrons.", "r²SCAN": -0.25, "RPBE": -0.38, "PBEsol": -0.31}], "agreement": {"margin": 0.1, "all methods": {"on_each_member's_sign": {"agree": 3, "disagree": 0, "too_close_to_tell": 1}, "on_each_pair's_order": {"agree": 5, "disagree": 0, "too_close_to_tell": 1}}, "RPBE against r²SCAN": {"on_each_member's_sign": {"agree": 3, "disagree": 0, "too_close_to_tell": 1}, "on_each_pair's_order": {"agree": 5, "disagree": 0, "too_close_to_tell": 1}, "mean_difference": -0.15, "mean_absolute_difference_as_percent_of_the_mean_size": 48.8, "mean_absolute_difference_in_changes_between_members_as_percent_of_their_mean_size": 6.9}, "PBEsol against r²SCAN": {"on_each_member's_sign": {"agree": 3, "disagree": 0, "too_close_to_tell": 1}, "on_each_pair's_order": {"agree": 5, "disagree": 0, "too_close_to_tell": 1}, "mean_difference": -0.108, "mean_absolute_difference_as_percent_of_the_mean_size": 35.0, "mean_absolute_difference_in_changes_between_members_as_percent_of_their_mean_size": 12.6}}}, {"quantity": "O 1s binding energy from the Fermi level, in eV", "methods_and_checks": ["Plane-wave PAW DFT in VASP 6.6.1, as the difference of total energies with and without a core hole, corrected on a surface for the hole's periodic images. Each functional takes the same structure, which r²SCAN+rVV10 in our DFT code relaxed, mostly from a learned potential's proposal. Each element's binding energies are tied to one measured line, so the functionals' agreement on their size shows little, and it's their changes between members that test them. The runs have a frozen core, and on our test molecules r²SCAN's 2p shifts of Al, Si, P and S were on average 6 to 7% larger than all-electron PySCF's, by up to 0.6 eV, and some metals' were off by as large a share or more. A small shift whose initial- and final-state parts nearly cancel can be off by a larger one. A member with unlike atoms of an element gives the sort that its note names. Unless the quantity names an element, that atom can be of another element from one member to the next, as the one that binds comes first. Outside metals each face has its own zero, its vacuum level, so a change of binding energy between faces includes that of their potentials, and spectra wouldn't show it as it stands. Members can differ in their site and coverage, and their own records have the known errors."], "members": [{"member": "bare CoSi₂(111), ending in a Si–Co–Si trilayer", "note": "1s of O in SiMe3(OH), bonded to H and Si, and to Si of the surface; its sort is unchecked against measurements", "r²SCAN": 533.26, "RPBE": 533.2, "PBEsol": 533.25}, {"member": "bare NiSi(010), in the setting Pnma, whose b is the shortest axis", "note": "1s of O in SiMe3(OH), bonded to H and Si, and to Si of the surface; its sort is unchecked against measurements", "r²SCAN": 533.46, "RPBE": 533.37, "PBEsol": 533.43}, {"member": "bare NiAl(110)", "note": "1s of O in SiMe3(OH), bonded to H and Si, and to Al of the surface; its sort is unchecked against measurements", "r²SCAN": 533.16, "RPBE": 533.08, "PBEsol": 533.13}, {"member": "bare RuAl(110)", "note": "1s of O in SiMe3(OH), bonded to H and Si, and to Ru of the surface; its sort is unchecked against measurements", "r²SCAN": 532.69, "RPBE": 532.61, "PBEsol": 532.67}], "agreement": {"margin": 0.1, "all methods": {"on_each_member's_sign": {"agree": 4, "disagree": 0}, "on_each_pair's_order": {"agree": 5, "disagree": 0, "too_close_to_tell": 1}}, "RPBE against r²SCAN": {"on_each_member's_sign": {"agree": 4, "disagree": 0}, "on_each_pair's_order": {"agree": 5, "disagree": 0, "too_close_to_tell": 1}, "mean_difference": -0.0775, "mean_absolute_difference_as_percent_of_the_mean_size": 0.0, "mean_absolute_difference_in_changes_between_members_as_percent_of_their_mean_size": 3.7}, "PBEsol against r²SCAN": {"on_each_member's_sign": {"agree": 4, "disagree": 0}, "on_each_pair's_order": {"agree": 5, "disagree": 0, "too_close_to_tell": 1}, "mean_difference": -0.0225, "mean_absolute_difference_as_percent_of_the_mean_size": 0.0, "mean_absolute_difference_in_changes_between_members_as_percent_of_their_mean_size": 2.9}}}, {"quantity": "shift from free SiMe3(OH)'s O bonded to H and Si, in eV", "methods_and_checks": ["Plane-wave PAW DFT in VASP 6.6.1, as the difference of total energies with and without a core hole, corrected on a surface for the hole's periodic images. Each functional takes the same structure, which r²SCAN+rVV10 in our DFT code relaxed, mostly from a learned potential's proposal. Each element's binding energies are tied to one measured line, so the functionals' agreement on their size shows little, and it's their changes between members that test them. The runs have a frozen core, and on our test molecules r²SCAN's 2p shifts of Al, Si, P and S were on average 6 to 7% larger than all-electron PySCF's, by up to 0.6 eV, and some metals' were off by as large a share or more. A small shift whose initial- and final-state parts nearly cancel can be off by a larger one. A member with unlike atoms of an element gives the sort that its note names. Unless the quantity names an element, that atom can be of another element from one member to the next, as the one that binds comes first. Outside metals each face has its own zero, its vacuum level, so a change of binding energy between faces includes that of their potentials, and spectra wouldn't show it as it stands. Members can differ in their site and coverage, and their own records have the known errors."], "members": [{"member": "bare CoSi₂(111), ending in a Si–Co–Si trilayer", "note": "1s of O in SiMe3(OH), bonded to H and Si, and to Si of the surface; counted from free SiMe3(OH)'s O bonded to H and Si; its sort is unchecked against measurements", "r²SCAN": 0.42, "RPBE": 0.22, "PBEsol": 0.31}, {"member": "bare NiSi(010), in the setting Pnma, whose b is the shortest axis", "note": "1s of O in SiMe3(OH), bonded to H and Si, and to Si of the surface; counted from free SiMe3(OH)'s O bonded to H and Si; its sort is unchecked against measurements", "r²SCAN": 0.05, "RPBE": -0.13, "PBEsol": 0.02}, {"member": "bare NiAl(110)", "note": "1s of O in SiMe3(OH), bonded to H and Si, and to Al of the surface; counted from free SiMe3(OH)'s O bonded to H and Si; its sort is unchecked against measurements", "r²SCAN": -0.15, "RPBE": -0.34, "PBEsol": -0.2}, {"member": "bare RuAl(110)", "note": "1s of O in SiMe3(OH), bonded to H and Si, and to Ru of the surface; counted from free SiMe3(OH)'s O bonded to H and Si; its sort is unchecked against measurements", "r²SCAN": -0.69, "RPBE": -0.84, "PBEsol": -0.68}], "agreement": {"margin": 0.1, "all methods": {"on_each_member's_sign": {"agree": 3, "disagree": 0, "too_close_to_tell": 1}, "on_each_pair's_order": {"agree": 6, "disagree": 0}}, "RPBE against r²SCAN": {"on_each_member's_sign": {"agree": 3, "disagree": 0, "too_close_to_tell": 1}, "on_each_pair's_order": {"agree": 6, "disagree": 0}, "mean_difference": -0.18, "mean_absolute_difference_as_percent_of_the_mean_size": 55.0, "mean_absolute_difference_in_changes_between_members_as_percent_of_their_mean_size": 4.5}, "PBEsol against r²SCAN": {"on_each_member's_sign": {"agree": 3, "disagree": 0, "too_close_to_tell": 1}, "on_each_pair's_order": {"agree": 6, "disagree": 0}, "mean_difference": -0.045, "mean_absolute_difference_as_percent_of_the_mean_size": 15.3, "mean_absolute_difference_in_changes_between_members_as_percent_of_their_mean_size": 10.8}}}, {"quantity": "C 1s binding energy from the Fermi level, in eV", "methods_and_checks": ["Plane-wave PAW DFT in VASP 6.6.1, as the difference of total energies with and without a core hole, corrected on a surface for the hole's periodic images. Each functional takes the same structure, which r²SCAN+rVV10 in our DFT code relaxed, mostly from a learned potential's proposal. Each element's binding energies are tied to one measured line, so the functionals' agreement on their size shows little, and it's their changes between members that test them. The runs have a frozen core, and on our test molecules r²SCAN's 2p shifts of Al, Si, P and S were on average 6 to 7% larger than all-electron PySCF's, by up to 0.6 eV, and some metals' were off by as large a share or more. A small shift whose initial- and final-state parts nearly cancel can be off by a larger one. A member with unlike atoms of an element gives the sort that its note names. Unless the quantity names an element, that atom can be of another element from one member to the next, as the one that binds comes first. Outside metals each face has its own zero, its vacuum level, so a change of binding energy between faces includes that of their potentials, and spectra wouldn't show it as it stands. Members can differ in their site and coverage, and their own records have the known errors."], "members": [{"member": "bare CoSi₂(111), ending in a Si–Co–Si trilayer", "note": "1s of C in SiMe3(OH), bonded to 3 H and Si; its own record has a doubt; its sort is unchecked against measurements. With a hole in every cell the work function is under 2 eV, so the species probably draws too many electrons.", "r²SCAN": 284.57, "RPBE": 284.7, "PBEsol": 284.63}, {"member": "bare NiSi(010), in the setting Pnma, whose b is the shortest axis", "note": "1s of C in SiMe3(OH), bonded to 3 H and Si; its own record has a doubt; its sort is unchecked against measurements. With a hole in every cell the work function is under 2 eV, so the species probably draws too many electrons.", "r²SCAN": 284.72, "RPBE": 284.77, "PBEsol": 284.69}, {"member": "bare NiAl(110)", "note": "1s of C in SiMe3(OH), bonded to 3 H and Si; its own record has a doubt; its sort is unchecked against measurements. With a hole in every cell the work function is under 2 eV, so the species probably draws too many electrons.", "r²SCAN": 284.71, "RPBE": 284.81, "PBEsol": 284.72}, {"member": "bare RuAl(110)", "note": "1s of C in SiMe3(OH), bonded to 3 H and Si; its own record has a doubt; its sort is unchecked against measurements. With a hole in every cell the work function is under 2 eV, so the species probably draws too many electrons.", "r²SCAN": 285.3, "RPBE": 285.21, "PBEsol": 285.21}], "agreement": {"margin": 0.1, "all methods": {"on_each_member's_sign": {"agree": 4, "disagree": 0}, "on_each_pair's_order": {"agree": 3, "disagree": 0, "too_close_to_tell": 3}}, "RPBE against r²SCAN": {"on_each_member's_sign": {"agree": 4, "disagree": 0}, "on_each_pair's_order": {"agree": 4, "disagree": 0, "too_close_to_tell": 2}, "mean_difference": 0.0475, "mean_absolute_difference_as_percent_of_the_mean_size": 0.0, "mean_absolute_difference_in_changes_between_members_as_percent_of_their_mean_size": 32.3}, "PBEsol against r²SCAN": {"on_each_member's_sign": {"agree": 4, "disagree": 0}, "on_each_pair's_order": {"agree": 3, "disagree": 0, "too_close_to_tell": 3}, "mean_difference": -0.0125, "mean_absolute_difference_as_percent_of_the_mean_size": 0.0, "mean_absolute_difference_in_changes_between_members_as_percent_of_their_mean_size": 22.3}}}, {"quantity": "shift from free SiMe3(OH)'s C bonded to 3 H and Si, in eV", "methods_and_checks": ["Plane-wave PAW DFT in VASP 6.6.1, as the difference of total energies with and without a core hole, corrected on a surface for the hole's periodic images. Each functional takes the same structure, which r²SCAN+rVV10 in our DFT code relaxed, mostly from a learned potential's proposal. Each element's binding energies are tied to one measured line, so the functionals' agreement on their size shows little, and it's their changes between members that test them. The runs have a frozen core, and on our test molecules r²SCAN's 2p shifts of Al, Si, P and S were on average 6 to 7% larger than all-electron PySCF's, by up to 0.6 eV, and some metals' were off by as large a share or more. A small shift whose initial- and final-state parts nearly cancel can be off by a larger one. A member with unlike atoms of an element gives the sort that its note names. Unless the quantity names an element, that atom can be of another element from one member to the next, as the one that binds comes first. Outside metals each face has its own zero, its vacuum level, so a change of binding energy between faces includes that of their potentials, and spectra wouldn't show it as it stands. Members can differ in their site and coverage, and their own records have the known errors."], "members": [{"member": "bare CoSi₂(111), ending in a Si–Co–Si trilayer", "note": "1s of C in SiMe3(OH), bonded to 3 H and Si; counted from free SiMe3(OH)'s C bonded to 3 H and Si; its own record has a doubt; its sort is unchecked against measurements. With a hole in every cell the work function is under 2 eV, so the species probably draws too many electrons.", "r²SCAN": 0.0, "RPBE": -0.07, "PBEsol": -0.09}, {"member": "bare NiSi(010), in the setting Pnma, whose b is the shortest axis", "note": "1s of C in SiMe3(OH), bonded to 3 H and Si; counted from free SiMe3(OH)'s C bonded to 3 H and Si; its own record has a doubt; its sort is unchecked against measurements. With a hole in every cell the work function is under 2 eV, so the species probably draws too many electrons.", "r²SCAN": -0.42, "RPBE": -0.52, "PBEsol": -0.49}, {"member": "bare NiAl(110)", "note": "1s of C in SiMe3(OH), bonded to 3 H and Si; counted from free SiMe3(OH)'s C bonded to 3 H and Si; its own record has a doubt; its sort is unchecked against measurements. With a hole in every cell the work function is under 2 eV, so the species probably draws too many electrons.", "r²SCAN": -0.33, "RPBE": -0.41, "PBEsol": -0.38}, {"member": "bare RuAl(110)", "note": "1s of C in SiMe3(OH), bonded to 3 H and Si; counted from free SiMe3(OH)'s C bonded to 3 H and Si; its own record has a doubt; its sort is unchecked against measurements. With a hole in every cell the work function is under 2 eV, so the species probably draws too many electrons.", "r²SCAN": 0.18, "RPBE": -0.04, "PBEsol": 0.1}], "agreement": {"margin": 0.1, "all methods": {"on_each_member's_sign": {"agree": 2, "disagree": 0, "too_close_to_tell": 2}, "on_each_pair's_order": {"agree": 4, "disagree": 0, "too_close_to_tell": 2}}, "RPBE against r²SCAN": {"on_each_member's_sign": {"agree": 2, "disagree": 0, "too_close_to_tell": 2}, "on_each_pair's_order": {"agree": 4, "disagree": 0, "too_close_to_tell": 2}, "mean_difference": -0.117, "mean_absolute_difference_as_percent_of_the_mean_size": 50.5, "mean_absolute_difference_in_changes_between_members_as_percent_of_their_mean_size": 22.1}, "PBEsol against r²SCAN": {"on_each_member's_sign": {"agree": 2, "disagree": 0, "too_close_to_tell": 2}, "on_each_pair's_order": {"agree": 5, "disagree": 0, "too_close_to_tell": 1}, "mean_difference": -0.0725, "mean_absolute_difference_as_percent_of_the_mean_size": 31.2, "mean_absolute_difference_in_changes_between_members_as_percent_of_their_mean_size": 6.1}}}, {"quantity": "shift from the substrate's own line, of a surface atom that the species has changed, in eV", "methods_and_checks": ["Plane-wave PAW DFT in VASP 6.6.1, as the difference of total energies with and without a core hole, corrected on a surface for the hole's periodic images. Each functional takes the same structure, which r²SCAN+rVV10 in our DFT code relaxed, mostly from a learned potential's proposal. Each element's binding energies are tied to one measured line, so the functionals' agreement on their size shows little, and it's their changes between members that test them. The runs have a frozen core, and on our test molecules r²SCAN's 2p shifts of Al, Si, P and S were on average 6 to 7% larger than all-electron PySCF's, by up to 0.6 eV, and some metals' were off by as large a share or more. A small shift whose initial- and final-state parts nearly cancel can be off by a larger one. A member with unlike atoms of an element gives the sort that its note names. Unless the quantity names an element, that atom can be of another element from one member to the next, as the one that binds comes first. Outside metals each face has its own zero, its vacuum level, so a change of binding energy between faces includes that of their potentials, and spectra wouldn't show it as it stands. Members can differ in their site and coverage, and their own records have the known errors."], "members": [{"member": "bare CoSi₂(111), ending in a Si–Co–Si trilayer", "note": "2p3/2 of surface Si bonded to 3 Co and 3 Si, and to O of the species; its sort is unchecked against measurements", "r²SCAN": 0.31, "RPBE": 0.27, "PBEsol": 0.27}, {"member": "bare NiSi(010), in the setting Pnma, whose b is the shortest axis", "note": "2p3/2 of surface Si bonded to 4 Ni and Si, and to O of the species; its sort is unchecked against measurements", "r²SCAN": 0.51, "RPBE": 0.45, "PBEsol": 0.45}, {"member": "bare NiAl(110)", "note": "2p3/2 of surface Al bonded to 6 Ni and 2 Al, and to O of the species; its sort is unchecked against measurements", "r²SCAN": 0.48, "RPBE": 0.46, "PBEsol": 0.46}, {"member": "bare RuAl(110)", "note": "3d5/2 of surface Ru bonded to 6 Al and 4 Ru, and to O of the species; its sort is unchecked against measurements", "r²SCAN": 0.12, "RPBE": 0.09, "PBEsol": 0.12}], "agreement": {"margin": 0.1, "all methods": {"on_each_member's_sign": {"agree": 3, "disagree": 0, "too_close_to_tell": 1}, "on_each_pair's_order": {"agree": 5, "disagree": 0, "too_close_to_tell": 1}}, "RPBE against r²SCAN": {"on_each_member's_sign": {"agree": 3, "disagree": 0, "too_close_to_tell": 1}, "on_each_pair's_order": {"agree": 5, "disagree": 0, "too_close_to_tell": 1}, "mean_difference": -0.0375, "mean_absolute_difference_as_percent_of_the_mean_size": 10.6, "mean_absolute_difference_in_changes_between_members_as_percent_of_their_mean_size": 9.7}, "PBEsol against r²SCAN": {"on_each_member's_sign": {"agree": 4, "disagree": 0}, "on_each_pair's_order": {"agree": 5, "disagree": 0, "too_close_to_tell": 1}, "mean_difference": -0.03, "mean_absolute_difference_as_percent_of_the_mean_size": 8.5, "mean_absolute_difference_in_changes_between_members_as_percent_of_their_mean_size": 14.9}}}]}